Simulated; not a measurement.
{"formula": "C6H4LiNO3", "space_group": "C2/c", "property": "phonon spectrum", "method": {"name": "harmonic phonons by finite displacements in r²SCAN+rVV10", "program": "The DFT code for the forces and phonopy 4.13 for the interpolation, with our own scripts for the force constants and sums", "known_error": "In our tests of r²SCAN on insulators without moments, the highest optical frequency at Γ, without any longitudinal shift, was typically 1.3% from the measured one (91 crystals) and the entropy at 298 K 1.2% (62), with nine in ten within about 6 and 4%, but one soft polar mode was 30% too low."}, "notes": ["The force constants are from frozen waves at 6 distinct wavevectors, on a superlattice that is at least 16 Å across.", "The LO–TO splitting is from Born charges and ε∞ found by perturbation theory with r²SCAN.", "The sums over the modes are given whether or not the crystal survives to each temperature, and leave out anharmonicity and thermal expansion.", "An instability between the calculated wavevectors could be missed, as could a weak one to a uniform strain.", "The Debye temperature is that of a Debye spectrum with the same mean frequency, and can lie far from the usual one, which rests on the sound waves.", "The dispersion's lines are in the reciprocal axes of the conventional cell, and run from Γ up to the wave that doubles the primitive cell. A point with * is interpolated, which is least sure for the lowest branches, and can make a real mode imaginary. At ζ = 0 the longitudinal modes have their shift for that direction. Only the lowest and the highest modes are listed, and … stands for the rest.", "Wavevectors q are in the reciprocal axes of the conventional cell.", "The remaining notes are on the crystal's structure and ground state.", "The gap in r²SCAN+rVV10 is typically 20 to 30% too narrow, by our tests."], "caution": "Some of these results are doubtful; see the notes after them.", "structure": {"cell": {"a": 15.767, "b": 8.467, "c": 10.759, "beta": 123.04}, "sites": [["Li", "8f", 0.052, 0.0649, 0.4436], ["C", "8f", 0.0779, 0.328, 0.9926], ["C", "8f", 0.1191, 0.3803, 0.2341], ["C", "8f", 0.1503, 0.0299, 0.7785], ["C", "8f", 0.1737, 0.3709, 0.0323], ["C", "8f", 0.2155, 0.4234, 0.2769], ["C", "8f", 0.2449, 0.4209, 0.1761], ["O", "8f", 0.0398, 0.2931, 0.4463], ["O", "8f", 0.0867, 0.005, 0.6422], ["O", "8f", 0.1329, 0.0168, 0.8785], ["N", "8f", 0.0509, 0.3342, 0.0924], ["H", "8f", 0.0192, 0.2849, 0.8845], ["H", "8f", 0.0917, 0.3744, 0.3072], ["H", "8f", 0.1932, 0.3635, 0.9505], ["H", "8f", 0.2324, 0.0405, 0.6091]], "relaxed_in": "r²SCAN+rVV10", "starting_structure": "a measured one from the Crystallography Open Database"}, "values": {"has_imaginary_modes": null, "highest_frequency_cm-1": 3223, "optical_frequencies_at_gamma_cm-1": [38, 45, 64, 72, 75, 78, 91, 95, 95, 98, 101, 107, 108, 110, 111, 122, 128, 142, 143, 146, 150, 154, 164, 170, 178, 187, 188, 197, 223, 228, 231, 234, 239, 303, 306, 323, 331, 341, 342, 357, 360, 371, 377, 405, 414, 419, 426, 428, 432, 435, 436, 443, 447, 454, 463, 477, 481, 493, 501, 512, 526, 526, 532, 541, 547, 572, 578, 583, 594, 650, 650, 651, 655, 670, 672, 673, 674, 703, 704, 704, 709, 797, 802, 803, 806, 831, 836, 838, 843, 847, 854, 854, 860, 879, 882, 887, 887, 906, 911, 915, 919, 975, 976, 989, 990, 1020, 1020, 1022, 1026, 1053, 1054, 1058, 1061, 1121, 1124, 1126, 1130, 1168, 1169, 1173, 1176, 1210, 1211, 1216, 1220, 1277, 1284, 1286, 1290, 1301, 1301, 1302, 1303, 1325, 1329, 1332, 1336, 1401, 1405, 1410, 1411, 1473, 1475, 1477, 1478, 1517, 1518, 1520, 1524, 1575, 1575, 1577, 1577, 1616, 1621, 1626, 1649, 1654, 1655, 1657, 1666, 3151, 3151, 3154, 3154, 3176, 3176, 3176, 3176, 3209, 3210, 3210, 3212, 3222, 3222, 3222, 3223], "frequencies_at_zone_boundary_cm-1": {"q = (0, 0, 1/2)": [15, 15, 46, 46, 58, 58, 76, 76, 89, 89, 95, 95, 97, 97, 105, 105, 117, 117, 126, 126, 142, 142, 147, 147, 153, 153, 172, 172, 183, 183, 212, 212, 229, 229, 239, 239, 305, 305, 328, 328, 345, 345, 357, 357, 379, 379, 415, 415, 420, 420, 432, 432, 437, 437, 441, 441, 459, 459, 484, 484, 495, 495, 521, 521, 530, 530, 545, 545, 577, 577, 588, 588, 650, 650, 653, 653, 671, 671, 673, 673, 704, 704, 707, 707, 799, 799, 804, 804, 834, 834, 839, 839, 852, 852, 857, 857, 883, 883, 885, 885, 909, 909, 917, 917, 975, 975, 990, 990, 1020, 1020, 1024, 1024, 1056, 1056, 1057, 1057, 1124, 1124, 1126, 1126, 1170, 1170, 1173, 1173, 1212, 1212, 1217, 1217, 1280, 1280, 1290, 1290, 1301, 1301, 1303, 1303, 1330, 1330, 1331, 1331, 1405, 1405, 1410, 1410, 1475, 1475, 1475, 1475, 1518, 1518, 1521, 1521, 1575, 1575, 1579, 1579, 1622, 1622, 1650, 1650, 1653, 1653, 1664, 1664, 3151, 3151, 3154, 3154, 3176, 3176, 3178, 3178, 3209, 3209, 3211, 3211, 3222, 3222, 3223, 3223], "q = (1/2, 1/2, 0)": [31, 39, 43, 58, 59, 64, 72, 73, 75, 88, 92, 97, 98, 104, 111, 112, 117, 118, 120, 125, 126, 139, 146, 152, 155, 160, 167, 176, 198, 200, 202, 211, 227, 231, 232, 250, 307, 312, 313, 321, 335, 341, 358, 364, 368, 374, 399, 403, 421, 428, 428, 432, 435, 440, 444, 448, 454, 474, 481, 482, 495, 500, 526, 530, 531, 532, 545, 546, 573, 576, 584, 595, 650, 650, 654, 656, 669, 672, 672, 674, 704, 706, 706, 707, 800, 802, 805, 805, 832, 835, 838, 840, 849, 852, 856, 862, 880, 883, 887, 888, 909, 910, 916, 918, 975, 975, 989, 989, 1019, 1021, 1023, 1025, 1053, 1054, 1058, 1061, 1121, 1124, 1126, 1131, 1168, 1170, 1173, 1176, 1210, 1211, 1217, 1220, 1279, 1284, 1287, 1297, 1300, 1301, 1303, 1304, 1326, 1330, 1333, 1336, 1405, 1407, 1410, 1420, 1472, 1475, 1477, 1478, 1517, 1518, 1519, 1524, 1573, 1576, 1576, 1578, 1617, 1620, 1627, 1653, 1654, 1655, 1656, 1665, 3151, 3151, 3154, 3154, 3176, 3176, 3176, 3177, 3209, 3209, 3211, 3211, 3222, 3222, 3223, 3223], "q = (1, 0, 0)": [33, 36, 41, 51, 53, 62, 68, 77, 77, 88, 92, 93, 100, 101, 110, 113, 114, 119, 129, 129, 133, 136, 149, 157, 164, 164, 165, 170, 196, 197, 202, 211, 231, 232, 244, 251, 302, 307, 311, 320, 326, 343, 359, 364, 366, 373, 390, 396, 420, 425, 427, 430, 431, 435, 440, 453, 466, 473, 480, 482, 500, 504, 528, 533, 534, 535, 540, 544, 573, 576, 585, 596, 650, 651, 655, 656, 670, 671, 672, 675, 703, 704, 707, 708, 797, 802, 804, 806, 833, 834, 836, 838, 852, 852, 853, 862, 882, 882, 886, 889, 908, 911, 916, 917, 975, 975, 988, 990, 1019, 1021, 1023, 1024, 1053, 1054, 1058, 1061, 1122, 1124, 1125, 1131, 1169, 1171, 1172, 1174, 1209, 1212, 1220, 1220, 1281, 1283, 1287, 1299, 1300, 1301, 1304, 1305, 1326, 1330, 1333, 1336, 1401, 1404, 1406, 1435, 1473, 1475, 1475, 1479, 1518, 1519, 1519, 1523, 1576, 1576, 1576, 1577, 1616, 1620, 1628, 1653, 1654, 1655, 1658, 1673, 3151, 3151, 3154, 3154, 3176, 3176, 3176, 3178, 3209, 3210, 3211, 3212, 3222, 3222, 3222, 3223], "q = (1/2, 1/2, 1/2)": [41, 44, 49, 53, 64, 75, 76, 79, 81, 92, 96, 97, 100, 102, 103, 107, 116, 117, 121, 130, 135, 137, 140, 141, 148, 156, 175, 180, 184, 189, 215, 221, 221, 231, 234, 246, 307, 308, 318, 319, 337, 340, 357, 362, 369, 374, 403, 403, 422, 427, 429, 432, 433, 439, 441, 447, 463, 466, 480, 483, 497, 499, 526, 527, 533, 534, 540, 549, 575, 575, 590, 590, 650, 650, 654, 657, 670, 672, 672, 673, 704, 705, 706, 708, 800, 802, 803, 805, 833, 835, 837, 838, 850, 853, 857, 860, 883, 884, 885, 886, 908, 911, 916, 917, 975, 975, 989, 990, 1019, 1021, 1023, 1025, 1055, 1056, 1056, 1057, 1124, 1125, 1125, 1126, 1170, 1171, 1173, 1173, 1211, 1214, 1216, 1217, 1280, 1284, 1289, 1292, 1300, 1301, 1304, 1304, 1330, 1331, 1331, 1332, 1402, 1405, 1415, 1415, 1475, 1475, 1476, 1476, 1518, 1519, 1521, 1521, 1575, 1576, 1577, 1577, 1621, 1622, 1643, 1647, 1653, 1654, 1657, 1660, 3151, 3151, 3154, 3155, 3176, 3176, 3176, 3177, 3209, 3210, 3210, 3212, 3222, 3222, 3222, 3223], "q = (1, 0, 1/2)": [43, 43, 55, 55, 58, 58, 76, 76, 82, 82, 91, 91, 105, 105, 114, 114, 118, 118, 126, 126, 139, 139, 140, 140, 160, 160, 177, 177, 182, 182, 220, 220, 224, 224, 247, 247, 303, 303, 318, 318, 334, 334, 358, 358, 370, 370, 396, 396, 416, 416, 431, 431, 436, 436, 448, 448, 465, 465, 483, 483, 501, 501, 530, 530, 536, 536, 542, 542, 576, 576, 590, 590, 651, 651, 657, 657, 671, 671, 673, 673, 705, 705, 706, 706, 799, 799, 805, 805, 834, 834, 836, 836, 851, 851, 858, 858, 883, 883, 887, 887, 909, 909, 916, 916, 975, 975, 989, 989, 1020, 1020, 1024, 1024, 1056, 1056, 1056, 1056, 1124, 1124, 1126, 1126, 1170, 1170, 1174, 1174, 1212, 1212, 1219, 1219, 1282, 1282, 1294, 1294, 1300, 1300, 1305, 1305, 1331, 1331, 1332, 1332, 1403, 1403, 1420, 1420, 1475, 1475, 1476, 1476, 1519, 1519, 1521, 1521, 1575, 1575, 1578, 1578, 1623, 1623, 1642, 1642, 1655, 1655, 1659, 1659, 3151, 3151, 3155, 3155, 3176, 3176, 3177, 3177, 3209, 3209, 3211, 3211, 3222, 3222, 3223, 3223]}, "dispersion_cm-1": {"(ζ, 0, 0)": {"ζ = 0": [0, 0, 0, 38, 45, 64, 73, 75, 78, 91, 95, 95, 98, 101, 107, 108, 110, "…", 3211, 3212, 3222, 3222, 3222, 3223], "ζ = 1/2*": [21, 29, 41, 42, 55, 65, 71, 76, 81, 82, 88, 97, 99, 104, 106, "…", 3211, 3222, 3222, 3223, 3223], "ζ = 1": [33, 36, 41, 51, 53, 62, 68, 77, 77, 88, 92, 93, 100, 101, 110, "…", 3212, 3222, 3222, 3222, 3223]}, "(0, ζ, 0)": {"ζ = 0": [0, 0, 0, 38, 45, 64, 72, 75, 78, 91, 95, 95, 98, 101, 107, 109, 110, "…", 3211, 3212, 3222, 3222, 3222, 3223], "ζ = 1/2*": [15, 34, 48, 53, 64, 66, 72, 77, 81, 86, 91, 96, 98, 102, 102, "…", 3212, 3222, 3222, 3222, 3223], "ζ = 1": [33, 36, 41, 51, 53, 62, 68, 77, 77, 88, 92, 93, 100, 101, 110, "…", 3212, 3222, 3222, 3222, 3223]}, "(0, 0, ζ)": {"ζ = 0": [0, 0, 0, 38, 45, 64, 72, 75, 78, 91, 95, 95, 98, 101, 107, 108, 110, "…", 3211, 3212, 3222, 3222, 3222, 3223], "ζ = 1/4*": [3, 21, 30, 44, 48, 68, 69, 78, 83, 84, 91, 93, 99, 101, 104, "…", 3211, 3222, 3222, 3222, 3223], "ζ = 1/2": [15, 15, 46, 46, 58, 58, 76, 76, 89, 89, 95, 95, 97, 97, 105, 105, 117, 117, 126, 126, 142, 142, 147, 147, 153, 153, 172, 172, 183, 183, "…", 3178, 3178, 3209, 3209, 3211, 3211, 3222, 3222, 3223, 3223]}}, "density_of_states": {"bin_width_cm-1": 200, "percent_of_modes": [17, 9, 14, 7, 13, 9, 9, 9, 4, 0, 0, 0, 0, 0, 0, 4, 4]}, "mean_frequency_cm-1": 979, "mean_frequency_by_element_cm-1": {"Li": 419, "C": 880, "O": 478, "N": 860, "H": 1671}, "debye_temperature_of_the_mean_frequency_K": 1877, "widest_gap_cm-1": 1478, "branch_groups": [{"branches": 36, "range_cm-1": [0, 252], "kinetic_energy_percent": {"O": 46, "C": 41}}, {"branches": 26, "range_cm-1": [301, 504], "kinetic_energy_percent": {"Li": 33, "C": 31, "O": 26}}, {"branches": 6, "range_cm-1": [512, 549], "kinetic_energy_percent": {"Li": 27, "C": 25, "N": 20, "O": 14, "H": 14}}, {"branches": 4, "range_cm-1": [572, 596], "kinetic_energy_percent": {"O": 43, "C": 29, "Li": 17}}, {"branches": 8, "range_cm-1": [649, 675], "kinetic_energy_percent": {"C": 66, "O": 24}}, {"branches": 4, "range_cm-1": [703, 709], "kinetic_energy_percent": {"C": 57, "H": 20, "N": 18}}, {"branches": 4, "range_cm-1": [797, 806], "kinetic_energy_percent": {"C": 66, "H": 14, "N": 13}}, {"branches": 8, "range_cm-1": [831, 862], "kinetic_energy_percent": {"H": 36, "C": 35, "O": 26}}, {"branches": 4, "range_cm-1": [879, 889], "kinetic_energy_percent": {"C": 66, "O": 26}}, {"branches": 4, "range_cm-1": [906, 919], "kinetic_energy_percent": {"H": 65, "C": 28}}, {"branches": 2, "range_cm-1": [975, 976], "kinetic_energy_percent": {"H": 74, "C": 26}}, {"branches": 2, "range_cm-1": [988, 990], "kinetic_energy_percent": {"H": 76, "C": 23}}, {"branches": 4, "range_cm-1": [1019, 1026], "kinetic_energy_percent": {"H": 75, "C": 25}}, {"branches": 4, "range_cm-1": [1053, 1061], "kinetic_energy_percent": {"C": 63, "H": 37}}, {"branches": 4, "range_cm-1": [1121, 1131], "kinetic_energy_percent": {"H": 74, "C": 20}}, {"branches": 4, "range_cm-1": [1168, 1176], "kinetic_energy_percent": {"C": 61, "H": 24, "O": 14}}, {"branches": 4, "range_cm-1": [1209, 1220], "kinetic_energy_percent": {"H": 75, "C": 17}}, {"branches": 8, "range_cm-1": [1277, 1308], "kinetic_energy_percent": {"C": 40, "N": 39, "O": 12}}, {"branches": 4, "range_cm-1": [1325, 1336], "kinetic_energy_percent": {"H": 69, "C": 20}}, {"branches": 4, "range_cm-1": [1401, 1435], "kinetic_energy_percent": {"C": 58, "O": 37}}, {"branches": 4, "range_cm-1": [1472, 1479], "kinetic_energy_percent": {"C": 66, "H": 28}}, {"branches": 4, "range_cm-1": [1517, 1524], "kinetic_energy_percent": {"C": 50, "H": 38, "N": 11}}, {"branches": 4, "range_cm-1": [1573, 1580], "kinetic_energy_percent": {"C": 73, "N": 17}}, {"branches": 8, "range_cm-1": [1615, 1673], "kinetic_energy_percent": {"C": 79, "O": 12}}, {"branches": 4, "range_cm-1": [3151, 3157], "kinetic_energy_percent": {"H": 91}}, {"branches": 4, "range_cm-1": [3176, 3179], "kinetic_energy_percent": {"H": 91}}, {"branches": 4, "range_cm-1": [3209, 3212], "kinetic_energy_percent": {"H": 92}}, {"branches": 4, "range_cm-1": [3222, 3223], "kinetic_energy_percent": {"H": 91}}], "zero_point_energy_meV_per_atom": 182.0, "vibrational_free_energy_meV_per_atom": {"50 K": 182, "100 K": 181, "200 K": 175, "298 K": 166, "600 K": 116, "1000 K": 11}, "vibrational_entropy_J_per_K_mol_atoms": {"50 K": 1.3, "100 K": 3.4, "200 K": 7.3, "298 K": 10.9, "600 K": 20.4, "1000 K": 29.9}, "isochoric_heat_capacity_J_per_K_mol_atoms": {"50 K": 2.1, "100 K": 4.2, "200 K": 7.5, "298 K": 10.5, "600 K": 16.7, "1000 K": 20.5}, "isochoric_specific_heat_at_298_K_J_per_g_K": 1.08, "mean_on_site_force_constant_N_per_m": {"Li": 78, "C": 814, "O": 386, "N": 820, "H": 231}, "rms_displacement_along_one_axis_at_298_K_Å": null, "rms_displacement_along_one_axis_at_0_K_Å": null, "rms_displacement_by_axis_at_298_K_Å": null}, "ground_state": {"method": "r²SCAN+rVV10", "program": "dft", "energy_above_hull_meV_per_atom": 313, "magnetic_order": "none"}, "notes_on_the_results": {"notes": ["The mode of 15 cm⁻¹ at q = (0, 0, 1/2) is within the calculation's noise of zero, and so might be imaginary.", "The optical frequencies at Γ are without the shift of the longitudinal modes, which takes none above the highest.", "The zone's boundary is listed only where a wave doubles the cell. The softest mode there has 46% of its kinetic energy on C, 35% on O and 10% on N, and moves the atoms mostly along b. H moves furthest.", "A mode at Γ or on the zone's boundary is too soft, beside the calculation's noise, to be sure of its frequency or that it's real, so the displacements are unsettled and may be far off, and the sums at 50 to 200 K are less sure than the rest."]}, "run_times": {"this_property": ["r²SCAN+rVV10 single point, 409 runs: from 10 s (60 atoms, 32 k-points) to 89 s (120 atoms, 16 k-points) on 16 vCPUs, summing to 4.0 h.", "r²SCAN DFPT permittivity and Born charges with their ground state (60 atoms, 18 k-points, further k-points of its own for the field's response): 39 s on 16 vCPUs (Intel Xeon).", "phonopy, phonon spectrum and thermal properties from given force constants (60 atoms): 34 s on 4 vCPUs (AMD EPYC).", "phonopy, phonon density of states from given force constants (60 atoms): 13 s on 4 vCPUs (AMD EPYC).", "phonopy, phonon dispersion from given force constants (60 atoms): 4 s on 4 vCPUs (AMD EPYC).", "Together these used 63 vCPU-hours."]}}